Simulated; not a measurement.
{"formula": "Sc5PTe4", "space_group": "R-3m", "property": "relaxed structure and formation energy", "method": {"name": "r²SCAN", "program": "dft", "known_error": "On compounds other than oxides and halides in our tests, it missed measured formation enthalpies by 0.06 eV per atom and volumes by 1.6% on average. Its competing phases and elements may have used any of our builds. Put on one zero, their energies agreed within 0.13 meV per atom in nine of ten, but about one magnetic run in fifty ended in another state."}, "notes": ["A learned potential took the relaxation's first steps, and DFT finished it. No distortion of lower symmetry was looked for, except any that an order of spins or orbitals brings, so the crystal may be unstable against one.", "The values with spin–orbit coupling rest on a further run, with no atom moved. All the others leave it out.", "The hull is built from a list of measured and predicted phases of these elements, in the same method. Most of those were relaxed by a learned potential and then loosely by DFT, which in a few left the potential's cell as it was.", "In our tests the cohesive energies of 22 transition metals missed by 0.4 eV per atom on average, and a compound carries its elements' errors in proportion.", "The states at the Fermi level are averaged over about 0.1 eV.", "A label such as Sc1 counts that element's sites, in the structure's order.", "The formation energy is relative to hcp Sc (ferromagnetic in r²SCAN, unlike the real metal; the moments lower that metal by about 40 meV per Sc atom), black P (measured enthalpies usually start from red P or else from white P, which lies higher) and trigonal Te.", "Our list of phases has no other structure of this formula, so none was compared."], "values": {"formation_energy_eV_per_atom": -1.379, "energy_above_hull_meV_per_atom": 72, "cohesive_energy_eV_per_atom": 4.64, "band_gap_eV": 0.0, "states_at_fermi_level_per_eV_per_atom": 0.62, "unenhanced_sommerfeld_coefficient_mJ_per_K2_per_mol_of_atoms": 1.46, "density_g_per_cm3": 5.28, "volume_Å3_per_atom": 24.08, "magnetic_order": "none", "formation_energy_with_spin_orbit_eV_per_atom": -1.371, "band_gap_with_spin_orbit_eV": 0.0, "states_at_fermi_level_with_spin_orbit_per_eV_per_atom": 0.62, "dimensions_of_bonding": 3, "is_polar": false, "nearest_neighbours_Å": {"Sc–P": 2.66, "Sc–Te": 2.91}, "neighbours": {"Sc1": "6 Te at 2.92 Å [ScTe₆ octahedron]", "Sc2": "3 P at 2.66 Å, 3 Te at 3.05 Å and 3 Sc at 3.46 Å [ScP₃Te₃ octahedron, angles 83 to 99°]", "Sc3": "6 Te (3 at 2.91 and 3 at 2.93 Å) [ScTe₆ octahedron]", "P": "6 Sc at 2.66 Å", "Te1": "6 Sc (3 at 2.93 and 3 at 3.05 Å)", "Te2": "6 Sc (3 at 2.91 and 3 at 2.92 Å)"}, "lowest_mixture_of_other_formulas": [{"formula": "ScTe", "space_group": "P6_3/mmc", "share_of_atoms": 0.6, "formation_energy_eV_per_atom": -1.342, "structure_is_from": "the Materials Project"}, {"formula": "Sc2PTe", "space_group": "P6_3/mmc", "share_of_atoms": 0.4, "formation_energy_eV_per_atom": -1.615, "structure_is_by_analogy": true}], "energy_above_that_mixture_meV_per_atom": 72}, "structure": {"cell": {"a": 4.036, "c": 51.207}, "sites": [["Sc", "3a", 0, 0, 0], ["Sc", "6c", 0, 0, 0.1917], ["Sc", "6c", 0, 0, 0.4018], ["P", "3b", 0, 0, 0.5], ["Te", "6c", 0, 0, 0.1031], ["Te", "6c", 0, 0, 0.299]], "relaxed_in": "r²SCAN", "before_relaxation": {"source": "a calculated one, made by putting other elements into a structure from the Materials Project or the Crystallography Open Database and relaxing it with the learned potential PET-OMat", "space_group": "R-3m", "cell": {"a": 4.029, "c": 51.606}, "sites": [["Sc", "3a", 0, 0, 0], ["Sc", "6c", 0, 0, 0.1917], ["Sc", "6c", 0, 0, 0.4019], ["P", "3b", 0, 0, 0.5], ["Te", "6c", 0, 0, 0.1035], ["Te", "6c", 0, 0, 0.2989]]}}, "notes_on_the_results": {"notes": ["Through their 6 Te, Sc1 and Sc3 each share edges with 12 Sc, and corners with 6 Sc (Sc–Te–Sc 177 to 180°). Through its 3 P and 3 Te, Sc2 shares edges with 12 Sc, and corners with 6 Sc (Sc–P/Te–Sc 177 to 180°).", "No lower state came from starting with parallel or opposed spins. The first, coarse run had moments, which died in the relaxation."]}, "run_times": {"relaxation_and_ground_state": ["The learned potential PET-MAD, first guess at the structure, which DFT may not use (10 atoms): 11 s on 4 vCPUs (Intel Xeon).", "r²SCAN single point, 9 runs (10 atoms): from 7 s (169 k-points, light settings) to 24 s (169 k-points, spin-polarised, light settings) on 4 vCPUs (AMD EPYC), summing to 2.0 min.", "r²SCAN single point, 4 runs (20 atoms, spin-polarised, light settings): from 8 s to 22 s (both of those: 100 k-points) on 16 vCPUs (AMD EPYC), summing to 62 s.", "r²SCAN relaxation, 2 runs (10 atoms, 196 k-points, spin-polarised, 4 steps): 11 to 14 s each on 16 vCPUs (AMD EPYC).", "r²SCAN single point with band energies (10 atoms, 200 k-points, bands at 111 k-points): 12 s on 16 vCPUs (AMD EPYC).", "r²SCAN single point with density of states (10 atoms, 100 k-points, 800-point k-mesh for the density of states): 9 s on 16 vCPUs (AMD EPYC).", "r²SCAN+SOC single point with density of states (10 atoms, 100 k-points, 800-point k-mesh for the density of states): 24 s on 16 vCPUs (AMD EPYC).", "Together these used 44 vCPU-minutes."]}}